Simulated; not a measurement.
{"title": "A matched pair for the selective deposition of Co: Co(CO)₃(NO), with no inhibitor, on Cu(111) and on SiOCH", "precursor": "Co(CO)₃(NO) [tricarbonyl(nitrosyl)cobalt]", "co-reactant": "H₂ [hydrogen]", "series": ["Selective deposition: each precursor, with no inhibitor, on two surfaces. The first is bare Cu(111), and the second is methylated amorphous SiO₂ (a model of SiOCH), with 2.8 Si–CH₃ and 1.4 OH per nm²"], "method": "Plane-wave PAW DFT, on periodic slabs. Learned potentials quenched any glass and proposed the poses and paths, and r²SCAN+rVV10 refined the lowest, so it gives the structures, bond lengths and charges. The other functionals' energies are single points on those structures, with hybrids only where the slab has a gap. A lower pose or path may exist, and only a few sorts of first reaction were searched.", "known_errors": "Such calculations failed our test of whether they predict a measured selectivity. A kinetic rule, which we fixed beforehand, turned their energies into a call of growth on one surface, on the other, or with no selectivity. It was right for 22 of 50 published cases (44%), where always saying “no selectivity” is right for 25. Of the 25 selective cases it got 6 and had 3 backwards, and it called 9 of the other 25 selective. Where all the functionals agreed it was right for 19 of 38. On 24 further cases it got 11, as does that same guess. This tests the slabs, the energies and that rule together, and says nothing of any one energy's accuracy. The simpler comparisons of rates that are given here weren't tested themselves, and neither they nor the methods' agreement should be read as a forecast of whether or where a film grows. Each surface is one small, ideal patch, which is taken to stay as it is. A rate is that of the most reactive site that was found, however scarce, so a face with few such sites can seem as reactive as one with many. Steps, grain boundaries, dirt, later reactions, the precursor's decomposition in the gas and the growth of nuclei are left out, so a ratio of first steps' rates isn't a film's selectivity. This method's transition states missed our check against measurements: r²SCAN+rVV10 put 18 of 19, mostly of small molecules on silicon and metals, lower against the gas than experiments do, and was off by 0.38 eV on average (76% of their mean size, or 3.7 decades in a rate at 250 °C), and rev-vdW-DF2 by 0.30 eV (59%). A second check judged r²SCAN+rVV10's mean errors by pass marks that we fixed beforehand. Its measurements are mostly of small molecules, and its desorptions mostly of weakly bound ones, near 200 K. The 55 free-energy barriers to desorption from metals were 22% off, mostly too high, which passes, but is no better than guessing one value for all (rev-vdW-DF2 was 30% off, mostly too low, and misses). Without Au and Ag r²SCAN+rVV10's error is 32%, which would miss. The 31 on bare oxides and graphite were 18% off, which passes (rev-vdW-DF2 was 29% off, and misses). The 20 prefactors of desorption were 1.5 decades off, mostly too high, which only just passes, but is no better than guessing one value for all. The 16 free-energy barriers to a first reaction on metals were 26% off, mostly too low, which misses (rev-vdW-DF2 was 26% off, mostly too low, and misses). The 14 free-energy barriers to a layer's decomposition on metals were 51% off, mostly too high, which misses, and is no better than guessing one value for all (rev-vdW-DF2 was 50% off, and misses). The worst was four times too high, in a perfect layer that left its fragments no free site, and 3 more layers gave no value. The 10 chances that a precursor reacts at a collision were 4.2 decades off, too high in 8, which misses, and is no better than guessing one value for all (rev-vdW-DF2 was 4.0 decades off, too high in 8, and misses). About half of those references are our estimates from the dose that saturates a face, whereas the calculation is for its best site. The 12 chances that H₂ or CH₄ reacts at a collision with a metal were 1.6 decades off, too high in 12, which passes (rev-vdW-DF2 was 1.0 decades off, too high in 10, and passes). The 43 full layers' densities were 27% off, which misses. On metals the outcome was right for 42 of 43 molecules that react on heating, and 18 of 27 that leave whole, which misses. Another 5 of its slowest cases hadn't ended. No rate was checked for a precursor of Mo, Ru or Hf, on a native oxide, or for any precursor on a layer. The SiOCH slab may not be in its lowest form. ", "definitions": "Energies are electronic ones, in eV, with no zero-point term. A binding energy, a top and a reaction energy count from the surface and the molecule apart, and are negative where they lie lower. A reaction's top is its highest saddle, or what stands in for one, and its products may lie higher still. Its barrier is that top above the whole molecule's bound state, as it's given. No barrier was searched between that state and the gas or a path's start, so the desorption barrier is taken as the binding's size. A reaction's values are those of the site where its path was followed, and its product may lie lower at another. A table of the fastest reaction's rates takes each method's own fastest at each temperature. A star marks what is bound to the surface, and ·H a molecule or ligand that has taken up a hydrogen.", "rates": {"about": "Rates are by transition-state theory, from each named method's energies on r²SCAN+rVV10's structures, with a value for each temperature. The spread is the range of the methods' logarithms. rev-vdW-DF2 and optB88-vdW are close kin, so their agreement shows little. Gases are ideal, with their translation, rigid rotation, symmetry number and spin. Calculated vibrations are r²SCAN+rVV10's harmonic ones, of the whole molecule and of the surface's light atoms that it engages. A small imaginary one counts as real, and any under 50 cm⁻¹ is raised to that. Estimated vibrations come from a rule of ours, which turns a gas's rigid motions into soft vibrations and is fitted to calculated ones, so their prefactors are only typical ones. On 919 calculated states, most of them outside that fit, it misses the free energy's thermal part by 12% on average (about 13-fold in a rate at 280 °C), and by far more with bulky ligands, so it's shifted to match a like calculated state where there is one. Every site is taken to cover 0.2 nm², to match the calculated one, to ignore its neighbours and to trap each molecule that strikes it while it's empty. Desorption follows from that by detailed balance. “At once” marks a constant over kT/h, about 10¹³ s⁻¹, where this theory fails and no spread is given. A reaction's rate is how fast an unreacted site is converted for good, if that were its only reaction. A product can fall back until its by-product leaves, or until a further step uses it up, which is assumed to take a second. Only the time that a site spends unreacted is counted, so a rate can exceed that step's. An H atom that splits off an arriving molecule on a metal is assumed not to return. The rate includes the wait for a molecule, so it can't exceed the collisions, and methods that all reach that limit may still differ on the barrier. Tunnelling, other conformers and a weakly bound molecule's free gliding are left out, so the spread isn't the whole error. These are single steps on an ideal face, and not rates of growth.", "celsius": [150, 250, 350], "pressures_Pa": {"precursor": 10, "co-reactant": 100}}, "surfaces": {"Cu(111)": {"is": "bare Cu(111)", "work_function_eV": {"r²SCAN+rVV10": 4.93}}, "SiOCH": {"is": "methylated amorphous SiO₂ (a model of SiOCH), with 2.8 Si–CH₃ and 1.4 OH per nm²", "note": "This is one patch of 1.5 nm² of one glass, whose sites differ from each other and from other patches'. It has strained small rings, and hollows about 5 Å deep. Its methyls are all on top, where a real low-k film also has them inside, and often pores.", "slab's_band_edges_from_the_vacuum_eV": {"r²SCAN+rVV10": {"highest_filled": -7.73, "lowest_empty": -1.43}, "HSE06-D3(BJ)": {"highest_filled": -8.57, "lowest_empty": -1.24}}}}, "precursor_on_the_clean_surfaces": {"SiOCH": {"cell": "1.45 nm², 109 atoms before the gas, 1×1 k-points and 540 eV", "whole_molecule": {"held_by": "1 hydrogen bond between its N and the face's H", "shortest_distances_Å": {"its N to the face's H": 2.38}, "bader_charge_of_the_bound_molecule_e": 0.02, "binding_energy_eV": {"r²SCAN+rVV10": -0.51, "rev-vdW-DF2": -0.41, "optB88-vdW": -0.63, "HSE06-D3(BJ)": -0.57, "ωB97M-V": -0.54, "spread": "0.22 eV (43%)"}, "vibrations": "calculated", "desorption": {"log10_prefactor_per_second_at_250_C": 16.9, "log10_rate_constant_per_second": {"r²SCAN+rVV10": [12.1, 13.0, "at once"], "rev-vdW-DF2": ["at once", "at once", "at once"], "optB88-vdW": [10.7, 11.9, 12.7], "HSE06-D3(BJ)": [11.4, 12.5, "at once"], "ωB97M-V": [11.8, 12.8, "at once"]}}}, "fastest_reaction_by_r²SCAN+rVV10_at_250_C": {"equation": "Co(CO)₃(NO) → Co(CO)₂(NO)* + CO", "sort": "loss of its CO to the gas", "lengths_at_its_top_Å": {"Co–C, parting": 2.6, "Co–O, forming": 2.32}, "barrier_eV": {"r²SCAN+rVV10": 1.53, "rev-vdW-DF2": 1.44, "optB88-vdW": 1.43, "HSE06-D3(BJ)": 1.43, "ωB97M-V": 1.31, "spread": "0.22 eV (14%)"}, "top_eV": {"r²SCAN+rVV10": 1.02, "rev-vdW-DF2": 1.03, "optB88-vdW": 0.8, "HSE06-D3(BJ)": 0.86, "ωB97M-V": 0.76, "spread": "0.27 eV (26%)"}, "reaction_energy_with_the_by_product_in_the_gas_eV": {"r²SCAN+rVV10": 1.11, "rev-vdW-DF2": 1.11, "optB88-vdW": 0.93, "HSE06-D3(BJ)": 0.84, "ωB97M-V": 0.64, "spread": "0.47 eV (42%)"}, "desorption_barrier_of_the_by_product_eV": {"r²SCAN+rVV10": 0.38, "rev-vdW-DF2": 0.39, "optB88-vdW": 0.46, "HSE06-D3(BJ)": 0.42, "ωB97M-V": 0.35, "spread": "0.11 eV (29%)"}, "vibrations": "calculated", "log10_prefactor_per_second_at_250_C": 13.4}}}, "co_reactant_on_the_clean_surface": {"Cu(111)": {"cell": "0.88 nm², 64 atoms before the gas, 4×4 k-points and 510 eV", "whole_molecule": {"held_by": "no bond or hydrogen bond, going by distances", "shortest_distances_Å": {"its H to the face's Cu": 2.99}, "bader_charge_of_the_bound_molecule_e": -0.01, "binding_energy_eV": {"r²SCAN+rVV10": -0.04, "rev-vdW-DF2": -0.04, "optB88-vdW": -0.06, "spread": "0.02 eV"}, "vibrations": "calculated", "desorption": {"log10_prefactor_per_second_at_250_C": 11.4, "log10_rate_constant_per_second": {"r²SCAN+rVV10": [11.9, 11.8, 11.7], "rev-vdW-DF2": [12.0, 11.9, 11.8], "optB88-vdW": [11.8, 11.7, 11.6], "spread": [0.2, 0.2, 0.2]}}}, "fastest_reaction_by_r²SCAN+rVV10_at_250_C": {"equation": "H₂ → H* + H*", "doubts": ["Some of these results are doubtful; see the notes after them."], "sort": "scission of its H–H bond", "lengths_at_its_top_Å": {"H–H, parting": 0.91}, "bader_charge_of_the_gas's_atoms_at_its_end_e": -0.6, "barrier_eV": {"r²SCAN+rVV10": 0.37, "rev-vdW-DF2": 0.57, "optB88-vdW": 0.68, "spread": "0.31 eV (84%)"}, "top_eV": {"r²SCAN+rVV10": 0.33, "rev-vdW-DF2": 0.53, "optB88-vdW": 0.62, "spread": "0.29 eV (88%)"}, "reaction_energy_eV": {"r²SCAN+rVV10": -0.73, "rev-vdW-DF2": -0.38, "optB88-vdW": -0.28, "spread": "0.45 eV (62%)"}, "vibrations": "calculated", "log10_prefactor_per_second_at_250_C": 9.6, "notes_on_the_results": {"doubts": ["By r²SCAN+rVV10 at 250 °C its H could return within a second, so its rate holds only if that H is carried off.", "Its reaction energy is that of a lower form of the product, to which no way was calculated."]}}, "log10_rate_of_the_fastest_reaction_per_site_per_second": {"r²SCAN+rVV10": [0.7, 1.4, 1.8], "rev-vdW-DF2": [-1.7, -0.6, 0.2], "optB88-vdW": [-2.8, -1.5, -0.6], "spread": [3.5, 2.9, 2.4]}}}, "comparison": {"about": "These are calculated steps on ideal slabs, and no forecast of whether or where a film grows, even where the methods agree. A rule that we built on such steps called 22 of 50 published cases of selective deposition rightly (44%), where always saying “no selectivity” gets 25. What follows comes from the same states as the rates above. The precursor's uptake is how often an empty site gains it for at least a second. Where the bound molecule stays that long, every collision is assumed to count, less any that a calculated saddle before that state turns back. Otherwise it's the collisions times the chance of its likeliest reaction that leaves its central atom there. It has a range where a product can fall back or carry that atom off, or where the whole molecule, if it ignored its neighbours, would fill most sites but leaves within a second, as the further step that uses that state up takes a second or no time. Where r²SCAN+rVV10 has a by-product leave within that second, its calculated exit is the further step, and gives no range.", "log10_of_the_precursor's_uptake_on_Cu(111)_over_that_on_SiOCH": {"r²SCAN+rVV10": [16.6, "12.8 to 14.1", "10.1 to 12.4"], "rev-vdW-DF2": ["12.8 to 16.5", "7.8 to 13.4", "4.4 to 11.2"], "optB88-vdW": ["10.3 to 13.8", "5.8 to 11.3", "2.7 to 9.4"], "spread": [6.3, 7.0, 7.4]}, "at_250_C": "By r²SCAN+rVV10, on Cu(111) the precursor is taken up by reacting (Co(CO)₃(NO) → O* + C₃CoNO₃*), at about 10^3 s⁻¹, or at about 10^4 s⁻¹ if the product of another path (Co(CO)₃(NO) → Co(CO)₂(NO)* + CO*), which can fall back, is used up at once. On SiOCH the precursor is taken up by reacting (Co(CO)₃(NO) → Co(CO)₂(NO)* + CO), at about 10^-10 s⁻¹. Its calculated uptake is at least tenfold faster on Cu(111) by all 3 methods."}, "run_times": {"about": "Measured hours of all the calculations that this pair draws on, most of which other records share. A card is a GPU.", "programs": ["dft", "dft", "PET-MAD-S 1.6.0", "dft-python", "simple-dftd3 1.7"], "r²SCAN+rVV10": {"core_hours": 639.73}, "rev-vdW-DF2": {"core_hours": 44.41}, "optB88-vdW": {"core_hours": 38.92}, "HSE06-D3(BJ)": {"core_hours": 18.17}, "ωB97M-V": {"core_hours": 32.36, "card_hours": 0.01}, "searches, and other runs": {"core_hours": 165.52, "card_hours": 0.05}}}